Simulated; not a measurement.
{"formula": "CuInS2", "space_group": "Pna2_1", "property": "Bader charges", "method": {"name": "r²SCAN, with Bader's analysis of the density", "program": "our DFT code", "known_error": "In our tests on over 100 crystals, our DFT code's and VASP's mean charges of an element differed by 0.01 e in the median, and by about 0.3 e at most, in perchlorates, where our DFT code's match a calculation with all the electrons."}, "notes": ["A Bader charge is not an oxidation state: in a salt it's usually smaller, and in an alloy it also counts how the atoms share the space.", "Our own script averages the atoms' charges, and gives any maximum of the density on a bond between two like atoms of a non-metal or metalloid to those atoms.", "The remaining notes are on the crystal's structure and ground state.", "r²SCAN puts Cu's and Ag's filled d levels too high, so such a compound's gap is typically 0.6 to 1.1 eV too narrow, and can close."], "values": {"mean_charges_e": {"Cu": 0.53, "In": 1.31, "S": -0.92}, "mean_basin_volumes_Å3": {"Cu": 14.2, "In": 18.8, "S": 25.9}}, "structure": {"cell": {"a": 6.769, "b": 7.797, "c": 6.432}, "sites": [["Cu", "4a", 0.0839, 0.1255, 0], ["In", "4a", 0.0869, 0.624, 0.002], ["S", "4a", 0.0714, 0.1117, 0.6425], ["S", "4a", 0.0925, 0.6389, 0.6143]], "relaxed_in": "r²SCAN", "starting_structure": "a calculated one from the Open Quantum Materials Database"}, "ground_state": {"method": "r²SCAN", "program": "our DFT code", "energy_above_hull_meV_per_atom": 0, "magnetic_order": "none"}, "run_times": {"this_property": ["Our DFT code, r²SCAN single point with Bader charges (16 atoms, 120 k-points): 46 s on 4 vCPUs (AMD EPYC)."]}}